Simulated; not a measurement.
{"formula": "TaPdPt4", "space_group": "C2/m", "property": "optical response and colour of a metal", "method": {"name": "r²SCAN", "program": "dft", "known_error": "In our tests on 21 metals, its reflectance near 633 nm missed the measured one by 4 percentage points in the median, but by 19 to 28 in copper, TiN and AuAl₂, and in an earlier test by 38 in VN."}, "notes": ["The spectrum is that of independent particles, without local fields or spin–orbit coupling. The free electrons' damping isn't calculated, but taken as 0.1 eV. The transitions between bands are smeared by 0.1 eV, and their lifetimes, which would smooth peaks and dips, are left out.", "A reflectance is a flat surface's at normal incidence, and the colour is that of its mirror reflection in daylight. They and ε are means over polarisations. The film is free-standing and has that mean ε, and the sunlight is AM1.5G. The sphere is far smaller than the wavelength, and a value for a range is a mean over photon energy. The dip is the lowest clear local minimum from 390 to 750 nm, and its place is only rough.", "The lowest plasmon is taken as the first energy at which ε₁ rises through zero with an ε₂ under 2, or under 5 if that zero is sharp."], "values": {"unscreened_plasma_energy_of_free_electrons_eV": 4.27, "least_unscreened_plasma_energy_over_polarisations_eV": 3.71, "polarisation_of_plasmon_and_onset": "in the direction in which the crystal conducts best", "lowest_plasmon_eV": null, "interband_onset_eV": null, "reflectance_percent": {"450 nm": 59, "550 nm": 58, "633 nm": 59, "650 nm": 59}, "permittivity_at_633_nm": {"ε1": 6.0, "ε2": 32}, "dip_in_reflectance": {"wavelength_nm": 480, "reflectance_percent": 56}, "interband_ε2": {"0.5 eV": 70, "0.75 eV": 50, "1 eV": 39, "1.25 eV": 34, "1.5 eV": 31, "2 eV": 32, "3 eV": 27, "5 eV": 8.1}, "colour_CIELAB": {"L*": 81, "a*": 2, "b*": -1, "C*": 2}, "sunlight_absorbed_by_an_opaque_piece_percent": 39, "daylight_through_a_10_nm_film_percent": 14, "width_of_hyperbolic_range_eV": 0.0, "absorption_of_a_small_sphere_in_water_um2_per_um3": {"400 to 700 nm": 8.7, "700 to 1350 nm": 3.9}, "mean_interband_ε2_from_800_to_2500_nm": 42}, "structure": {"cell": {"a": 9.008, "b": 3.889, "c": 5.597, "beta": 109.03}, "sites": [["Ta", "2a", 0, 0, 0], ["Pd", "2c", 0, 0, 0.5], ["Pt", "4i", 0.3349, 0, 0.1676], ["Pt", "4i", 0.3413, 0, 0.6756]], "relaxed_in": "r²SCAN", "starting_structure": "a calculated one from the Alexandria database"}, "ground_state": {"method": "r²SCAN", "program": "dft", "energy_above_hull_meV_per_atom": 15, "magnetic_order": "none"}, "notes_on_the_results": {"notes": ["The free electrons' plasma energy is 4.27 eV (4.9 at 20° from c, 4.1 at 39° from a and 3.7 along b). The plasmon is given for light polarised in the direction in which the crystal conducts best. That polarisation's ε₁ first rises through zero at 1.45 eV, but with an ε₂ of 28 that is too damped to count as a plasmon. That polarisation has no plasmon up to 24 eV.", "For light polarised in the direction in which the crystal conducts best, the ε₂ of the transitions between bands is already over 1 at 0.3 eV, the lowest energy that is looked at, so no onset is given.", "The absorption of a small sphere of it in water has no strong, clear peak between 0.5 and 5 eV, but rises to 63 μm² per μm³ by 5 eV. The sphere's plasmon needs ε₁ near −3.5 and a small ε₂.", "From 0.87 eV to 1.48 eV, ε₁ is negative for one polarisation and positive for another, and that is the widest of several such stretches. But to count as hyperbolic it has to be larger in size than ε₂ in both, and no such range is 0.05 eV wide. Within that stretch it comes nearest at 1.04 eV, where ε is −12 + 45i at 28° from a and 10 + 40i along b."]}, "run_times": {"this_property": ["r²SCAN single point with independent-particle optics (6 atoms, 672 k-points, 336-point k-mesh for the optics, 112 bands, k·p interpolation between the k-points): 2.2 min on 4 vCPUs (AMD EPYC)."]}}